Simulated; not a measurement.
{"film": "amorphous In–Ga–Zn oxide (In:Ga:Zn = 3:2:1)", "defect": "an oxygen vacancy", "method": "Plane-wave PAW DFT in VASP 6.6.1, with the potentials In_d, Ga_d_GW, Zn, O and H, at 450 eV, in a periodic amorphous cell of about 72 metal atoms, made self-consistent at the one k-point (¼, ¼, ¼). Each run begins with a rough one in PBEsol, which in a charged cell gives a BRMIX warning, as it starts from neutral atoms. Every run is a single point at a structure that r²SCAN relaxed in our DFT code, in a cell that a learned potential had quenched. A defect's structure is a minimum from a search about one site. It needn't be the lowest there, nor its charge the stable one. The cell has one defect for about 100 O, and a uniform background cancels any charge. Its O are matched to the perfect film's by the least movement, which also names any vacant site, and a distance from the defect is from the nearest of that site and its H. The O K edge is the absorption of X-rays by one O's 1s electron, in the dipole approximation, as the mean of three polarisations. The cell is made self-consistent, without spin, with a whole 1s electron or half of one taken from that O and from the cell, in the meta-GGA r²SCAN or LAK. With that density held, the empty levels are found at four special k-points. A line's energy is its level, plus the cost in total energy of the whole hole in the same functional, plus one constant for each method, which puts crystalline ZnO's highest peak at 537.6 eV, the median of seven published spectra, which span 1.1 eV. Lines are Gaussians, 1 eV wide at half height, and there are no vibrations or excitations of a second electron. Everything is for 528 to 548 eV. The edge is where the cross-section first reaches 0.25 Mb, the mean energy is weighted by it, and a peak is a maximum that stands out by 3% of the highest. An initial-state shift is the depth of r²SCAN's 1s level with no hole, less the mean in the perfect cell. For that, the levels of the half of the atoms that lie furthest from the defect are aligned with the perfect cell's. The O is the hydroxyl's, or at a vacancy the one within 4 Å whose level the vacancy changes most, up or down. It's compared with the O at the same site of the perfect film. A film's spectrum would be the mean over all its O. The initial-state shifts aren't corrected for the charged defect's periodic images or background. In, Ga and Zn count as bonded to O within 2.65, 2.35 and 2.5 Å, and to H within 2.45, 2.2 and 2.25, and H to O within 1.3.", "film's_making": "The film is modelled by 8 cubic, periodic and stoichiometric cells of 174 atoms, with no surface and no hydrogen of their own. A learned potential cooled each from a melt, at 10 K/ps from 1,900 to 700 K, at no pressure. r²SCAN relaxed the cells to zero pressure, though a cube keeps a shear stress of about 1 GPa, and aged them: it put a vacancy (neutral, and +2) or a proton at each O, or a hydride beside each metal atom, relaxed, undid that and relaxed again, and kept any form that was over 0.04 eV lower with no O–O or metal–metal bond. A wider search can still find lower ones. A sputtered or ALD film isn't made so, and its structure may differ.", "known_errors": "At three sites in r²SCAN with a whole hole, a 3×3×3 mesh in place of the four k-points changed the cross-section by 1% on average, and moved the edge and peaks by at most 0.1 eV, though a faint peak can come or go. No larger cell was tried, and no second code has repeated a spectrum.", "lab_check": "Six measured peaks of crystalline β-Ga₂O₃, In₂O₃ and Mg(OH)₂ were compared with our nearest ones. On the scale that we had fixed beforehand, from the highest peaks of ZnO and MgO, r²SCAN's with a whole hole were 1.0 eV off on average, or 30% of the peaks' spacing, which misses our bar of 15%. That matched different peaks of MgO, so after seeing the spectra we set the scale here on ZnO alone. On it the miss is 0.5 eV (15%) with a whole hole in either functional, which is no fresh test. Half a hole does as well on the oxides, but gives no separate first peak in the hydroxide. The heights weren't checked, and we found no measured spectrum of a film like these or of a defect.", "series": "O K edges: oxygen vacancies in amorphous In–Ga–Zn oxide (In:Ga:Zn = 3:2:1)", "cell": {"name": "cell 1, site 94", "atoms_with_no_defect": "In36 Ga24 Zn12 O102", "side_Å": 13.07, "film's_density_g/cm³": 6.15}, "charge": "+2", "metals_about_the_vacant_site_in_the_perfect_film": "In2Ga", "atoms_within_4_Å_of_the_defect_or_described_below,_by_their_numbers_in_this_cell,_xyz_in_Å": "the vacant site: 0.00 0.00 0.00; O 139: -1.05 0.37 -1.82; In 18: 1.86 1.17 -0.01; Ga 44: -1.30 1.79 -0.68; O 143: 0.25 2.56 -0.10; In 5: -0.62 -2.55 -0.06; O 84: -2.48 0.97 0.49; O 116: 0.71 -2.30 -1.54; O 121: 2.08 0.42 -1.98; O 90: 1.53 1.50 2.08; In 22: 0.57 -0.66 -2.86; O 149: 3.11 -0.55 0.37; O 87: -0.83 -0.73 3.01; O 108: -2.45 -2.00 -1.03; Ga 59: -2.74 -0.41 -1.91; In 23: -2.75 -0.17 2.36; O 95: -1.61 -2.83 1.61; O 140: 1.52 -3.17 0.98; Ga 53: 2.71 -1.85 1.62; Zn 71: 0.57 3.28 1.81; In 16: 0.80 0.03 3.88", "O": "atom 143", "is": "the most changed O within 4 Å", "neighbours_(and_how_many_O_each_metal_has)": "Ga at 1.83 Å (4 O), Zn at 2.06 Å (4 O), In at 2.14 Å (5 O), Zn at 2.16 Å (5 O)", "from_the_defect_Å": 2.58, "in_the_perfect_film": "Ga at 1.87 Å (5 O), Zn at 2.02 Å (4 O), Zn at 2.03 Å (5 O), In at 2.20 Å (6 O)", "moved_from_there_Å": 0.09, "initial-state_shift_in_r²SCAN_eV": 0.55, "of_which_the_change_from_the_perfect_film_eV": 0.63, "absorption_in_the_perfect_film": {"cross-section_in_Mb_at_every_0.5_eV_from_528_eV": {"r²SCAN, whole hole": "0.00 0.00 0.00 0.00 0.00 0.01 0.03 0.07 0.15 0.26 0.40 0.63 0.87 0.90 0.80 0.85 0.97 0.96 0.95 0.95 0.99 0.99 0.86 0.71 0.63 0.54 0.46 0.41 0.38 0.35 0.35 0.38 0.41 0.40 0.36 0.37 0.36 0.33 0.31 0.30 0.31", "r²SCAN, half a hole": "0.00 0.00 0.00 0.00 0.01 0.03 0.06 0.11 0.18 0.25 0.38 0.59 0.72 0.77 0.83 0.86 0.88 0.96 1.06 1.11 1.17 1.21 1.18 1.04 0.88 0.73 0.62 0.55 0.48 0.46 0.46 0.49 0.52 0.48 0.48 0.47 0.42 0.38 0.34 0.35 0.37", "LAK, whole hole": "0.00 0.00 0.00 0.00 0.00 0.01 0.03 0.08 0.16 0.27 0.40 0.61 0.83 0.86 0.79 0.88 0.98 0.94 0.92 0.92 0.94 0.95 0.82 0.67 0.58 0.51 0.44 0.39 0.37 0.34 0.35 0.36 0.39 0.39 0.36 0.37 0.36 0.32 0.30 0.30 0.31"}, "peaks_in_eV_(and_Mb)": {"r²SCAN, whole hole": "534.3 (0.92), 536.2 (0.98), 538.3 (1.00), 544.1 (0.41)", "r²SCAN, half a hole": "538.6 (1.21), 543.9 (0.52)", "LAK, whole hole": "534.3 (0.87), 536.0 (0.98), 538.3 (0.96), 544.2 (0.40)"}, "edge_eV": {"r²SCAN, whole hole": 532.44, "r²SCAN, half a hole": 532.52, "LAK, whole hole": 532.41}, "mean_energy_eV": {"r²SCAN, whole hole": 538.75, "r²SCAN, half a hole": 539.12, "LAK, whole hole": 538.74}}, "absorption_with_the_defect": {"cross-section_in_Mb_at_every_0.5_eV_from_528_eV": {"r²SCAN, whole hole": "0.00 0.00 0.00 0.00 0.00 0.01 0.06 0.15 0.25 0.41 0.56 0.61 0.70 0.81 0.81 0.84 0.92 1.00 1.07 1.07 0.97 0.91 0.81 0.67 0.57 0.51 0.45 0.38 0.37 0.37 0.36 0.35 0.33 0.33 0.34 0.31 0.31 0.32 0.30 0.28 0.26", "r²SCAN, half a hole": "0.00 0.00 0.00 0.00 0.00 0.03 0.09 0.17 0.29 0.43 0.51 0.57 0.67 0.70 0.74 0.80 0.88 1.02 1.21 1.24 1.18 1.16 1.13 1.02 0.87 0.69 0.55 0.51 0.51 0.49 0.47 0.43 0.41 0.43 0.40 0.39 0.39 0.37 0.33 0.30 0.30", "LAK, whole hole": "0.00 0.00 0.00 0.00 0.00 0.02 0.09 0.18 0.26 0.40 0.53 0.57 0.68 0.76 0.77 0.86 0.94 0.97 1.02 1.03 0.93 0.87 0.78 0.63 0.53 0.48 0.43 0.37 0.35 0.36 0.35 0.34 0.32 0.31 0.32 0.30 0.31 0.32 0.30 0.27 0.26"}, "peaks_in_eV_(and_Mb)": {"r²SCAN, whole hole": "537.2 (1.08)", "r²SCAN, half a hole": "537.3 (1.25)", "LAK, whole hole": "537.3 (1.04)"}, "edge_eV": {"r²SCAN, whole hole": 532.0, "r²SCAN, half a hole": 531.86, "LAK, whole hole": 531.93}, "mean_energy_eV": {"r²SCAN, whole hole": 538.49, "r²SCAN, half a hole": 538.84, "LAK, whole hole": 538.46}}, "change_from_the_perfect_film_eV": {"edge": {"r²SCAN, whole hole": -0.44, "r²SCAN, half a hole": -0.66, "LAK, whole hole": -0.48}, "mean energy": {"r²SCAN, whole hole": -0.26, "r²SCAN, half a hole": -0.28, "LAK, whole hole": -0.28}}, "run_times": ["r²SCAN ground state, with core levels and field gradients, in VASP, 2 runs (173 to 174 atoms): 734 to 830 s each on 16 vCPUs (AMD EPYC).", "r²SCAN single point with a core hole, and its absorption at that density, in VASP, 2 runs (173 to 174 atoms): 1,857 to 2,725 s each on 16 vCPUs (Intel Xeon).", "r²SCAN single point with half a core hole, and its absorption at that density, in VASP, 2 runs (173 to 174 atoms): 1,813 to 2,292 s each on 16 vCPUs (Intel Xeon).", "LAK single point with a core hole, and its absorption at that density, in VASP, 2 runs (173 to 174 atoms): 2,003 to 2,480 s each on 16 vCPUs (AMD EPYC, Intel Xeon).", "LAK ground state, with core levels and field gradients, in VASP, 2 runs (173 to 174 atoms): 846 to 875 s each on 16 vCPUs (AMD EPYC)."]}